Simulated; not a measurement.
{"formula": "Cu2GaAlO4", "space_group": "P-3m1", "property": "point defect", "of": {"defect": "Ga on Cu's site"}, "method": {"name": "HSE06 supercell at one k-point, with the atoms held where r²SCAN left them after a search in PBEsol, and corrected for its size", "program": "VASP 6.6.1, with our DFT code for the band gap and the permittivities, and pydefect 0.10.1 for the correction"}, "notes": ["Charges from +2 to 0 were calculated, in a supercell of 96 atoms whose images lie 10.1 Å apart. There, at one mean-value k-point, away from Γ, VASP relaxed eight defect structures with PBEsol, and then, with r²SCAN, the best at each charge that the defect held. A relaxation stops, often at its first step in the second functional, once it is predicted to gain under 4 meV more in the first or 8 meV in the second, and that gain is counted. One that runs out of steps may have up to 50 meV left. The size correction (after Kumagai and Oba) uses a static permittivity of 6.8 to 10.7 by axis.", "Only the nearest neighbours are listed, so longer bonds may be left out.", "The remaining notes are on the crystal's structure and ground state.", "r²SCAN binds monovalent Cu in oxides too weakly against divalent Cu and the metal, by about 0.1 eV for each Cu atom in our test against measurement. So it makes Cu₂O unstable against CuO and Cu, though the real one is stable.", "r²SCAN puts Cu's and Ag's filled d levels too high, so such a compound's gap is typically 0.8 to 1.5 eV too narrow, and can close."], "caution": "Some of these results are doubtful; see the notes after them.", "values": {"host_band_gap_eV": 2.89, "stable_charges": [2, 1, 0], "further_charges_may_be_stable": true, "transition_levels": [{"charges": "+2/+1", "above_valence_band_eV": 0.41, "below_conduction_band_eV": 2.47}, {"charges": "+1/0", "above_valence_band_eV": 1.2, "below_conduction_band_eV": 1.68}]}, "structure": {"cell": {"a": 2.905, "c": 11.375}, "sites": [["Cu", "2d", "1/3", "2/3", 0.2534], ["Ga", "1a", 0, 0, 0], ["Al", "1b", 0, 0, 0.5], ["O", "2d", "1/3", "2/3", 0.0905], ["O", "2d", "1/3", "2/3", 0.4167]], "relaxed_in": "r²SCAN", "starting_structure": "a calculated one from the Open Quantum Materials Database"}, "ground_state": {"method": "r²SCAN", "program": "our DFT code", "energy_above_hull_meV_per_atom": 10, "magnetic_order": "none"}, "notes_on_the_results": {"notes": ["VASP then ran HSE06 on three of the defect's structures and on the perfect cell, with the atoms held. Those are the states that were stable in r²SCAN or might become so, and the hybrid hasn't tested any other charge. The valence-band top is the perfect cell's highest level, moved by r²SCAN's step from its k-point to the true top, and the gap of 2.9 eV is HSE06's by our DFT code.", "As the Fermi level rises through the gap, the defect's charge goes from +2 to +1, then 0. (+2/+1) lies 0.41 eV above the valence-band top and 2.47 eV below the conduction-band bottom. (+1/0) lies 1.20 eV above the valence-band top and 1.68 eV below the conduction-band bottom. No negative state was found to be stable in the gap.", "Counting from the valence-band top, the study from r²SCAN's energies, in the same gap, has (+2/+1) at 0.67 eV; (+1/0) at 1.36 eV.", "At a charge of +2, it has 2 O at 1.86 Å, where Cu had 2 O at 1.86 Å, and lies 0.6 Å off the site. At a charge of +1, with one unpaired electron and 48% of the atoms' spin on one Cu and one Ga, it has 2 O at 1.93 Å, where Cu had 2 O at 1.86 Å, and lies 0.6 Å off the site. At a charge of 0, it has 2 O at 2.04 Å and 1 Cu at 2.46 Å, where Cu had 2 O at 1.86 Å, and lies 0.5 Å off the site.", "At a charge of +2, HSE06 leaves a force of 0.8 eV/Å, net of any in the perfect cell, on an atom, so that state might gain up to some tenths of an eV by relaxing.", "No run was made at a negative charge, since the search stops where PBEsol shows no level of the defect's own for more electrons, so such a state isn't ruled out.", "HSE06 often makes so wide a gap too narrow, by a few tenths of an eV or, in the widest, by over 2 eV, so levels may lie further from one edge or both than is given, and one just inside the true gap may be missed."], "on_the_method": {"known_error": "This sort of defect wasn't checked systematically, but donors' levels deeper than 0.1 eV were 0.3 eV from measured ones on average, and anion vacancies' 0.5 eV."}}, "run_times": {"this_property": ["Our DFT code, r²SCAN single point (8 atoms, 128 k-points): 5 s on 4 vCPUs (AMD EPYC).", "Our DFT code, HSE06 single point with band energies (8 atoms, 128 k-points, bands at 3 k-points): 24 s on 16 vCPUs (AMD EPYC).", "Our DFT code, r²SCAN single point with band energies (8 atoms, 300 k-points, bands at 4 k-points): 7 s on 4 vCPUs (AMD EPYC).", "Our DFT code, r²SCAN DFPT Γ-point phonons, permittivity and Born charges with their ground state (8 atoms, 225 k-points, further k-points of its own for the field's response): 20 s on 16 vCPUs (AMD EPYC).", "pydefect, finite-size charge corrections, 8 runs: 2 to 3 s each on 4 vCPUs (AMD EPYC), summing to 23 s.", "Its runs, timed or not, include those on the perfect crystal, and the semilocal search for the defect's structures."]}}